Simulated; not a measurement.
{"series": "Monolayers with F on the site of an anion beside F on the site of an anion across the layer", "what_changes": "the host", "about": "These values are gathered from the members' own records, and the series may have further members that aren't given here. A pair of members is compared in the methods that have both. The methods disagree on it if two put it in opposite orders, each by more than any stated margin, and it's otherwise too close to tell if one is within that margin. Signs are counted likewise. A percentage is null where the mean size is within the margin. Agreement between methods doesn't show that they're right.", "quantities": [{"quantity": "the neutral defect's formation energy, with every element from its own phase, in eV", "methods_and_checks": ["Plane-wave DFT, of single defects or pairs in free-standing monolayers, in cells of 72 to 252 sites at Γ, with no spin–orbit coupling. Each charge's lowest shape and spin was searched for, and charged cells are corrected to a lone defect. HSE06, r²SCAN+rVV10 and rev-vdW-DF2 are relaxed on their own lattices. The screened hybrid, whose exact exchange follows the sheet's screening, is a single point on HSE06's structure. X_Y is X on a site of Y, v a vacancy, ad an adatom and i an interstitial. The levels missed their lab check, by about 15% of the gap against 12 that were measured on substrates, and ordered those no better than chance. HSE06's type of doping was right in 24 of 26 cases. No formation energy was checked against a measurement."], "members": [{"member": "F_S–F_S(across) in MoS₂", "HSE06": -0.82, "r²SCAN+rVV10": -1.44, "rev-vdW-DF2": -0.94}, {"member": "F_S–F_S(across) in WS₂", "note": "At the charge 0, r²SCAN+rVV10 has another shape or spin than HSE06, and rev-vdW-DF2 starts from that.", "HSE06": 0.29, "r²SCAN+rVV10": -0.45, "rev-vdW-DF2": -0.34}, {"member": "F_Se–F_Se(across) in WSe₂", "note": "At the charge 0, r²SCAN+rVV10 has another shape or spin than HSE06, and rev-vdW-DF2 starts from that.", "HSE06": -0.35, "r²SCAN+rVV10": -1.29, "rev-vdW-DF2": -1.28}, {"member": "F_Se–F_Se(across) in MoSe₂", "HSE06": -1.28, "r²SCAN+rVV10": -1.97, "rev-vdW-DF2": -1.6}, {"member": "F_Te–F_Te(across) in MoTe₂", "HSE06": -2.66, "r²SCAN+rVV10": -3.18, "rev-vdW-DF2": -2.86}], "agreement": {"margin": 0.1, "all methods": {"on_each_member's_sign": {"agree": 4, "disagree": 1}, "on_each_pair's_order": {"agree": 9, "disagree": 1}}, "r²SCAN+rVV10 against HSE06": {"on_each_member's_sign": {"agree": 4, "disagree": 1}, "on_each_pair's_order": {"agree": 10, "disagree": 0}, "mean_difference": -0.702, "mean_absolute_difference_as_percent_of_the_mean_size": 65.0, "mean_absolute_difference_in_changes_between_members_as_percent_of_their_mean_size": 14.1}, "rev-vdW-DF2 against HSE06": {"on_each_member's_sign": {"agree": 4, "disagree": 1}, "on_each_pair's_order": {"agree": 9, "disagree": 1}, "mean_difference": -0.44, "mean_absolute_difference_as_percent_of_the_mean_size": 40.7, "mean_absolute_difference_in_changes_between_members_as_percent_of_their_mean_size": 30.0}}}, {"quantity": "the (+1/0) level, in eV above the middle of each method's own gap", "methods_and_checks": ["Plane-wave DFT, of single defects or pairs in free-standing monolayers, in cells of 72 to 252 sites at Γ, with no spin–orbit coupling. Each charge's lowest shape and spin was searched for, and charged cells are corrected to a lone defect. HSE06, r²SCAN+rVV10 and rev-vdW-DF2 are relaxed on their own lattices. The screened hybrid, whose exact exchange follows the sheet's screening, is a single point on HSE06's structure. X_Y is X on a site of Y, v a vacancy, ad an adatom and i an interstitial. The levels missed their lab check, by about 15% of the gap against 12 that were measured on substrates, and ordered those no better than chance. HSE06's type of doping was right in 24 of 26 cases. No formation energy was checked against a measurement."], "members": [{"member": "F_S–F_S(across) in MoS₂", "note": "HSE06's gap is 2.22 eV.", "HSE06": -0.01, "screened hybrid": 0.05, "r²SCAN+rVV10": 0.03, "rev-vdW-DF2": 0.09}, {"member": "F_S–F_S(across) in WS₂", "note": "HSE06's gap is 2.36 eV. At the charge 0, r²SCAN+rVV10 has another shape or spin than HSE06, and rev-vdW-DF2 starts from that.", "HSE06": 0.03, "screened hybrid": 0.08, "r²SCAN+rVV10": 0.02, "rev-vdW-DF2": -0.23}, {"member": "F_Se–F_Se(across) in WSe₂", "note": "HSE06's gap is 2.08 eV. At the charge 0, r²SCAN+rVV10 has another shape or spin than HSE06, and rev-vdW-DF2 starts from that.", "HSE06": -0.07, "screened hybrid": -0.02, "r²SCAN+rVV10": -0.16, "rev-vdW-DF2": -0.37}, {"member": "F_Se–F_Se(across) in MoSe₂", "note": "HSE06's gap is 1.98 eV.", "HSE06": -0.11, "screened hybrid": -0.04, "r²SCAN+rVV10": -0.01, "rev-vdW-DF2": 0.04}, {"member": "F_Te–F_Te(across) in MoTe₂", "note": "HSE06's gap is 1.57 eV.", "HSE06": -0.53, "screened hybrid": -0.1, "r²SCAN+rVV10": -0.23, "rev-vdW-DF2": -0.2}], "agreement": {"margin": 0.1, "all methods": {"on_each_member's_sign": {"agree": 0, "disagree": 0, "too_close_to_tell": 5}, "on_each_pair's_order": {"agree": 1, "disagree": 2, "too_close_to_tell": 7}}, "screened hybrid against HSE06": {"on_each_member's_sign": {"agree": 0, "disagree": 0, "too_close_to_tell": 5}, "on_each_pair's_order": {"agree": 3, "disagree": 0, "too_close_to_tell": 7}, "mean_difference": 0.132, "mean_absolute_difference_as_percent_of_the_mean_size": 88.0, "mean_absolute_difference_in_changes_between_members_as_percent_of_their_mean_size": 63.9}, "r²SCAN+rVV10 against HSE06": {"on_each_member's_sign": {"agree": 1, "disagree": 0, "too_close_to_tell": 4}, "on_each_pair's_order": {"agree": 3, "disagree": 0, "too_close_to_tell": 7}, "mean_difference": 0.068, "mean_absolute_difference_as_percent_of_the_mean_size": 72.0, "mean_absolute_difference_in_changes_between_members_as_percent_of_their_mean_size": 73.0}, "rev-vdW-DF2 against HSE06": {"on_each_member's_sign": {"agree": 1, "disagree": 0, "too_close_to_tell": 4}, "on_each_pair's_order": {"agree": 2, "disagree": 2, "too_close_to_tell": 6}, "mean_difference": 0.004, "mean_absolute_difference_as_percent_of_the_mean_size": 152.0, "mean_absolute_difference_in_changes_between_members_as_percent_of_their_mean_size": 136.9}}}, {"quantity": "the (0/-1) level, in eV above the middle of each method's own gap", "methods_and_checks": ["Plane-wave DFT, of single defects or pairs in free-standing monolayers, in cells of 72 to 252 sites at Γ, with no spin–orbit coupling. Each charge's lowest shape and spin was searched for, and charged cells are corrected to a lone defect. HSE06, r²SCAN+rVV10 and rev-vdW-DF2 are relaxed on their own lattices. The screened hybrid, whose exact exchange follows the sheet's screening, is a single point on HSE06's structure. X_Y is X on a site of Y, v a vacancy, ad an adatom and i an interstitial. The levels missed their lab check, by about 15% of the gap against 12 that were measured on substrates, and ordered those no better than chance. HSE06's type of doping was right in 24 of 26 cases. No formation energy was checked against a measurement."], "members": [{"member": "F_S–F_S(across) in MoS₂", "note": "HSE06's gap is 2.22 eV.", "HSE06": 1.03, "screened hybrid": 1.07, "r²SCAN+rVV10": 0.98, "rev-vdW-DF2": 0.97}, {"member": "F_S–F_S(across) in WS₂", "note": "HSE06's gap is 2.36 eV. At the charge 0, r²SCAN+rVV10 has another shape or spin than HSE06, and rev-vdW-DF2 starts from that.", "HSE06": 0.56, "screened hybrid": 0.55, "r²SCAN+rVV10": 0.57, "rev-vdW-DF2": 0.57}, {"member": "F_Se–F_Se(across) in WSe₂", "note": "HSE06's gap is 2.08 eV. At the charge 0, r²SCAN+rVV10 has another shape or spin than HSE06, and rev-vdW-DF2 starts from that.", "HSE06": 0.4, "screened hybrid": 0.39, "r²SCAN+rVV10": 0.49, "rev-vdW-DF2": 0.48}, {"member": "F_Se–F_Se(across) in MoSe₂", "note": "HSE06's gap is 1.98 eV.", "HSE06": 0.74, "screened hybrid": 0.83, "r²SCAN+rVV10": 0.8, "rev-vdW-DF2": 0.83}, {"member": "F_Te–F_Te(across) in MoTe₂", "note": "HSE06's gap is 1.57 eV.", "HSE06": 0.51, "screened hybrid": 0.6, "r²SCAN+rVV10": 0.6, "rev-vdW-DF2": 0.67}], "agreement": {"margin": 0.1, "all methods": {"on_each_member's_sign": {"agree": 5, "disagree": 0}, "on_each_pair's_order": {"agree": 8, "disagree": 0, "too_close_to_tell": 2}}, "screened hybrid against HSE06": {"on_each_member's_sign": {"agree": 5, "disagree": 0}, "on_each_pair's_order": {"agree": 9, "disagree": 0, "too_close_to_tell": 1}, "mean_difference": 0.04, "mean_absolute_difference_as_percent_of_the_mean_size": 7.4, "mean_absolute_difference_in_changes_between_members_as_percent_of_their_mean_size": 20.1}, "r²SCAN+rVV10 against HSE06": {"on_each_member's_sign": {"agree": 5, "disagree": 0}, "on_each_pair's_order": {"agree": 8, "disagree": 0, "too_close_to_tell": 2}, "mean_difference": 0.04, "mean_absolute_difference_as_percent_of_the_mean_size": 9.3, "mean_absolute_difference_in_changes_between_members_as_percent_of_their_mean_size": 24.2}, "rev-vdW-DF2 against HSE06": {"on_each_member's_sign": {"agree": 5, "disagree": 0}, "on_each_pair's_order": {"agree": 8, "disagree": 0, "too_close_to_tell": 2}, "mean_difference": 0.056, "mean_absolute_difference_as_percent_of_the_mean_size": 12.3, "mean_absolute_difference_in_changes_between_members_as_percent_of_their_mean_size": 34.9}}}]}